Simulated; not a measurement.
{"material": "amorphous SiO₂/largely crystalline HfO₂ with an oxide layer of 75% La and 25% Al", "family": "dipole layers between amorphous silica and largely crystalline hafnia", "design": {"dopant": "La", "codopant": "Al", "share": 25}, "added_cations_1e14_per_cm2": {"Al": 1.81, "La": 5.44}, "method": "Learned potentials made this structure. NEP89 quenched the two films, and PET-MAD relaxed them, and then, with every mass set to 25 u, melted the middle of the stack at 5000 K, held it at 3200 K for 4.5 ps, cooled it to 1400 K in 9 ps and then to 100 K, and relaxed it. r²SCAN at 500 eV (PAW, Γ point, dipole correction) then relaxed it for up to 12 steps, towards 0.12 eV/Å. Atoms tagged 0 stayed where the potentials put them, and those tagged 2 moved as one body. The undoped stacks' and crystalline oxides' values were calculated beforehand in the DFT code, with the same PAW files. A threshold shift is the vacuum step of a blank, which is the same stack with a layer of HfO₂, less this stack's.", "check_against_measurements": "This method missed its check: for six elements, differences between mean shifts were 0.32 V off, where 0.25 was allowed and predicting no change gives 0.44. That supports a large change's direction, and not its size. The other quantities are unchecked. Measured with Al alone, in other stacks: +40 mV for each 10¹⁴/cm² (Suarez-Segovia et al., IEEE Electron Device Letters), and +0.12 V for 0.56 nm of its oxide (Zheng et al., IEEE Transactions on Electron Devices, 2022).", "limits": "There is no silicon channel, gate metal or fixed charge, and the layer was put at the interface by hand. The potentials have no explicit long-range electrostatics. PET-MAD's energies favour large dipoles more than r²SCAN's do, so it probably exaggerates differences between layers. The slab's free faces can set its gap. The melt's height is fixed by an assumed volume for each oxide, which the added thickness mostly repeats.", "note": "This is one small glass. Its step scatters from glass to glass by 0.6 to 1.2 V, depending on the layer, so only the mean of many is a prediction. A state's shares are as the DFT code divides it among the atoms, and another division would give other shares.", "zero_of_the_shifts": "The blank only adds HfO₂ to HfO₂, which should shift nothing, yet its vacuum step lies 0.26 ± 0.05 V from that of the stack with no layer, for an unknown cause. So the zero of these shifts is unsure by about that much, and those from the blank were mostly more negative than the measured ones.", "threshold_shift_of_all_cells_V": {"mean": -0.486, "standard_error": 0.073, "cells": 128, "mean_from_the_stack_with_no_layer": -0.221}, "r2SCAN": {"vacuum_step_hafnia_less_silica_eV": 0.141, "slab_gap_eV": 3.368, "highest_filled_state_shares": {"O": 0.94, "Si": 0.0, "Hf": 0.05, "La": 0.0, "Al": 0.0}, "lowest_empty_state_shares": {"O": 0.72, "Si": 0.24, "Hf": 0.0, "La": 0.04, "Al": 0.0}, "threshold_shift_V": -1.523, "largest_force_left_eV_per_angstrom": 0.109, "dopants": {"Al": {"effective_coordination_number": 3.92, "oxygen_bond_angstrom": 1.766, "share_of_its_oxygens_on_Si": 0.38, "share_of_its_oxygens_on_Hf": 0.62}, "La": {"effective_coordination_number": 4.78, "oxygen_bond_angstrom": 2.369, "share_of_its_oxygens_on_Si": 0.08, "share_of_its_oxygens_on_Hf": 0.88}}, "Si_O_Si_bridges": 45, "oxygens_on_one_Si": 6, "O_O_bonds": 0}, "structure_from_the_learned_potentials": {"cell_angstrom": [10.5, 10.5, 29.0], "elements": "O O O O O O O O Si O Si O O O Si O Si O O Si O Si O O Si Si Si O O O Si O O O Si O Si O O O Si O O O O O O O O Si Si Si Si O Si O O O O Si O O Si O Si O Si O O O Si Si Hf O O Hf Hf O O O O Hf O O O O O Hf O Hf O O O O Hf O O Hf O Hf O Hf O O O O O O Hf O O O O Hf Hf Hf O Hf O O Hf O O O Hf O Hf O O O Hf Hf O O Hf O Hf O O O Hf O Hf O O O La O Al La O La O O La O O O O O La La O Al", "tags": "00101010110110110010100000011110010101010110100010100010111100111010101121212222121221211112112121121212221122221211212211212212212211211112121111111111111111111111", "positions_angstrom": [[5.346, 7.885, 5.388], [6.791, 5.822, 5.789], [6.191, 6.496, 11.836], [0.037, 2.566, 6.604], [8.564, 6.104, 15.416], [3.437, 4.273, 8.023], [8.578, 5.458, 11.979], [1.665, 0.792, 5.636], [3.582, 8.999, 10.945], [7.258, 2.211, 10.132], [1.586, 2.216, 6.398], [7.241, 5.083, 9.746], [2.254, 8.346, 11.564], [2.336, 8.826, 7.134], [7.359, 0.725, 9.43], [1.969, 3.101, 10.181], [7.77, 0.373, 6.237], [4.191, 5.452, 5.764], [8.012, 2.02, 12.658], [1.474, 7.513, 7.611], [5.385, 1.592, 11.886], [8.383, 5.905, 6.058], [7.542, 0.557, 7.832], [5.347, 9.317, 7.584], [9.937, 8.491, 5.848], [5.214, 8.133, 8.699], [2.143, 9.734, 5.773], [0.279, 6.695, 11.479], [7.428, 8.702, 12.284], [3.855, 8.334, 9.521], [9.907, 10.448, 11.099], [5.153, 6.782, 7.784], [8.458, 3.424, 7.923], [0.306, 4.046, 11.927], [2.932, 2.97, 8.838], [5.853, 0.155, 9.794], [5.375, 6.476, 6.187], [8.895, 8.987, 14.922], [8.534, 5.994, 7.683], [4.844, 8.69, 11.92], [9.028, 3.075, 6.425], [0.961, 9.943, 14.94], [9.856, 4.923, 9.684], [8.937, 9.77, 5.938], [0.178, 9.227, 10.321], [9.098, 7.178, 5.311], [3.725, 9.862, 5.332], [1.899, 6.135, 6.831], [8.504, 10.477, 10.281], [8.52, 4.809, 8.794], [6.306, 8.098, 11.383], [2.922, 4.879, 6.592], [5.168, 9.394, 5.956], [10.449, 7.977, 7.302], [9.923, 10.041, 14.282], [0.84, 8.941, 5.069], [6.424, 8.055, 9.767], [0.104, 1.415, 10.92], [9.966, 9.976, 12.648], [1.062, 2.617, 11.503], [6.382, 10.398, 5.523], [2.355, 1.893, 7.784], [0.995, 7.88, 10.613], [4.272, 2.277, 9.49], [6.81, 2.41, 11.71], [8.192, 1.866, 5.729], [4.71, 1.094, 10.479], [2.261, 3.598, 5.8], [1.493, 7.241, 9.214], [8.988, 4.465, 5.574], [10.032, 5.272, 11.244], [7.078, 5.24, 11.338], [3.972, 2.408, 23.506], [2.78, 6.124, 14.637], [2.683, 4.162, 23.876], [8.264, 4.321, 16.475], [1.307, 4.16, 22.406], [0.185, 9.411, 22.109], [7.964, 5.904, 21.915], [7.959, 9.405, 21.915], [9.763, 3.622, 14.861], [3.969, 9.408, 23.506], [7.636, 2.788, 17.619], [5.438, 5.909, 22.108], [5.123, 7.658, 23.927], [2.312, 5.544, 17.686], [2.711, 9.409, 21.923], [0.072, 0.894, 18.684], [0.601, 7.525, 16.305], [3.887, 2.453, 20.006], [9.964, 4.808, 17.568], [7.929, 7.657, 23.867], [9.553, 2.489, 19.447], [0.434, 1.968, 16.997], [1.306, 7.661, 22.408], [4.107, 9.629, 18.442], [2.678, 0.659, 23.878], [5.946, 5.867, 19.283], [1.235, 4.63, 19.969], [3.975, 5.908, 23.504], [3.888, 0.606, 20.475], [6.558, 4.16, 22.401], [6.923, 8.772, 17.908], [10.37, 7.661, 23.931], [5.125, 4.159, 23.928], [2.681, 7.662, 23.879], [9.629, 1.104, 14.643], [6.969, 0.536, 20.274], [9.218, 9.408, 23.499], [2.715, 5.912, 21.922], [0.187, 2.411, 22.11], [5.434, 9.411, 22.111], [6.997, 4.238, 20.256], [9.219, 2.41, 23.499], [1.232, 3.787, 17.785], [1.117, 2.111, 15.056], [5.121, 0.66, 23.93], [5.116, 8.855, 17.025], [7.928, 0.661, 23.864], [10.368, 0.66, 23.928], [3.862, 6.017, 16.248], [1.727, 3.852, 15.804], [7.93, 4.162, 23.876], [1.965, 7.73, 20.172], [6.551, 0.66, 22.398], [7.961, 2.418, 21.916], [7.726, 9.188, 19.732], [0.19, 5.912, 22.115], [10.372, 4.158, 23.93], [1.181, 0.525, 20.306], [1.304, 0.66, 22.406], [9.219, 5.908, 23.502], [1.351, 9.815, 17.977], [9.114, 7.607, 19.508], [6.553, 7.66, 22.398], [4.86, 4.397, 16.382], [7.505, 2.358, 19.556], [6.488, 7.523, 20.291], [2.524, 2.503, 18.621], [2.713, 2.406, 21.924], [2.746, 5.961, 19.626], [5.435, 2.411, 22.11], [2.663, 9.693, 19.747], [5.486, 2.321, 18.874], [5.465, 7.248, 15.697], [5.378, 10.311, 15.66], [3.592, 10.144, 14.251], [3.452, 0.121, 10.884], [8.555, 2.468, 14.246], [7.202, 7.428, 14.218], [1.613, 2.146, 12.944], [9.335, 5.378, 19.901], [7.43, 5.659, 17.955], [4.458, 6.825, 18.276], [5.352, 2.236, 16.54], [4.306, 4.698, 19.929], [6.376, 3.952, 11.952], [3.205, 8.669, 16.001], [7.207, 3.116, 15.134], [9.056, 10.187, 18.586], [0.656, 5.719, 14.785], [9.032, 7.755, 17.18], [2.98, 1.406, 15.328], [1.544, 8.98, 16.436]]}, "structure_after_r2SCAN": {"cell_angstrom": [10.5, 10.5, 29.0], "elements": "O O O O O O O O Si O Si O O O Si O Si O O Si O Si O O Si Si Si O O O Si O O O Si O Si O O O Si O O O O O O O O Si Si Si Si O Si O O O O Si O O Si O Si O Si O O O Si Si Hf O O Hf Hf O O O O Hf O O O O O Hf O Hf O O O O Hf O O Hf O Hf O Hf O O O O O O Hf O O O O Hf Hf Hf O Hf O O Hf O O O Hf O Hf O O O Hf Hf O O Hf O Hf O O O Hf O Hf O O O La O Al La O La O O La O O O O O La La O Al", "tags": "00101010110110110010100000011110010101010110100010100010111100111010101121212222121221211112112121121212221122221211212211212212212211211112121111111111111111111111", "positions_angstrom": [[5.346, 7.885, 5.388], [6.791, 5.822, 5.789], [6.259, 6.519, 11.84], [0.037, 2.566, 6.604], [9.17, 6.299, 15.233], [3.437, 4.273, 8.023], [8.612, 5.462, 11.964], [1.665, 0.792, 5.636], [3.603, 8.997, 10.956], [7.3, 2.22, 10.12], [1.586, 2.216, 6.398], [7.253, 5.076, 9.754], [2.273, 8.327, 11.539], [2.336, 8.826, 7.134], [7.404, 0.73, 9.435], [1.955, 3.212, 10.102], [7.77, 0.373, 6.237], [4.191, 5.452, 5.764], [8.174, 2.078, 12.609], [1.474, 7.513, 7.611], [5.498, 1.564, 11.903], [8.383, 5.905, 6.058], [7.542, 0.557, 7.832], [5.347, 9.317, 7.584], [9.937, 8.491, 5.848], [5.214, 8.133, 8.699], [2.143, 9.734, 5.773], [0.336, 6.658, 11.476], [7.488, 8.805, 12.148], [3.855, 8.368, 9.508], [10.019, 10.452, 11.022], [5.153, 6.782, 7.784], [8.458, 3.424, 7.923], [0.283, 3.98, 11.87], [2.932, 2.97, 8.838], [5.894, 0.169, 9.79], [5.375, 6.476, 6.187], [9.342, 9.184, 14.874], [8.534, 5.994, 7.683], [4.88, 8.679, 11.895], [9.028, 3.075, 6.425], [1.392, 10.204, 14.765], [9.867, 4.942, 9.659], [8.937, 9.77, 5.938], [0.207, 9.181, 10.232], [9.098, 7.178, 5.311], [3.725, 9.862, 5.332], [1.899, 6.135, 6.831], [8.594, 10.509, 10.236], [8.52, 4.809, 8.794], [6.34, 8.099, 11.368], [2.922, 4.879, 6.592], [5.168, 9.394, 5.956], [10.449, 7.977, 7.302], [10.329, 10.236, 14.187], [0.84, 8.941, 5.069], [6.428, 8.042, 9.746], [0.235, 1.401, 10.806], [10.198, 10.008, 12.564], [1.138, 2.628, 11.418], [6.382, 10.398, 5.523], [2.355, 1.893, 7.784], [1.028, 7.852, 10.591], [4.256, 2.271, 9.529], [6.918, 2.421, 11.716], [8.192, 1.866, 5.729], [4.764, 1.099, 10.501], [2.261, 3.598, 5.8], [1.52, 7.195, 9.196], [8.988, 4.465, 5.574], [10.055, 5.247, 11.23], [7.101, 5.243, 11.354], [4.556, 2.609, 23.314], [3.333, 6.278, 14.459], [3.267, 4.362, 23.684], [8.812, 4.522, 16.319], [1.891, 4.361, 22.214], [0.769, 9.612, 21.918], [8.548, 6.105, 21.723], [8.543, 9.606, 21.723], [10.226, 3.765, 14.694], [4.553, 9.609, 23.315], [8.22, 2.959, 17.422], [6.022, 6.11, 21.916], [5.707, 7.86, 23.735], [2.856, 5.719, 17.501], [3.295, 9.61, 21.731], [0.596, 1.044, 18.513], [1.187, 7.756, 16.057], [4.46, 2.663, 19.834], [10.522, 5.018, 17.394], [8.513, 7.858, 23.676], [10.138, 2.679, 19.253], [0.978, 2.122, 16.85], [1.89, 7.862, 22.216], [4.653, 9.802, 18.238], [3.262, 0.86, 23.686], [6.501, 6.062, 19.078], [1.812, 4.809, 19.782], [4.559, 6.109, 23.312], [4.448, 0.809, 20.256], [7.142, 4.361, 22.209], [7.466, 8.939, 17.71], [10.954, 7.862, 23.739], [5.709, 4.36, 23.736], [3.265, 7.862, 23.687], [10.003, 1.295, 14.469], [7.546, 0.735, 20.085], [9.802, 9.609, 23.307], [3.299, 6.113, 21.73], [0.771, 2.612, 21.918], [6.018, 9.612, 21.919], [7.593, 4.442, 20.054], [9.803, 2.611, 23.308], [1.783, 3.958, 17.629], [1.539, 2.282, 14.909], [5.705, 0.861, 23.738], [5.668, 9.066, 16.818], [8.512, 0.862, 23.672], [10.952, 0.861, 23.736], [4.391, 6.203, 16.09], [2.182, 4.024, 15.626], [8.514, 4.363, 23.685], [2.534, 7.925, 19.975], [7.135, 0.862, 22.206], [8.545, 2.619, 21.724], [8.248, 9.374, 19.54], [0.774, 6.113, 21.923], [10.956, 4.359, 23.738], [1.748, 0.732, 20.104], [1.888, 0.861, 22.214], [9.803, 6.109, 23.31], [1.898, 10.006, 17.768], [9.651, 7.803, 19.369], [7.137, 7.861, 22.206], [5.382, 4.603, 16.263], [8.083, 2.554, 19.376], [7.027, 7.714, 20.097], [3.181, 2.73, 18.374], [3.297, 2.608, 21.732], [3.318, 6.158, 19.438], [6.019, 2.612, 21.918], [3.222, 9.89, 19.552], [6.08, 2.532, 18.726], [5.984, 7.443, 15.52], [5.964, 10.564, 15.493], [4.203, 10.469, 14.056], [3.515, 0.125, 10.935], [8.949, 2.668, 14.086], [7.73, 7.572, 14.108], [1.869, 2.211, 12.769], [9.9, 5.569, 19.738], [7.977, 5.857, 17.748], [5.002, 7.023, 18.091], [5.894, 2.452, 16.411], [4.878, 4.902, 19.749], [6.41, 3.941, 11.946], [3.758, 8.95, 15.75], [7.655, 3.413, 14.963], [9.597, 10.332, 18.381], [1.2, 5.904, 14.619], [9.646, 7.945, 17.049], [3.461, 1.681, 15.096], [2.1, 9.225, 16.203]]}, "run_times": ["melt and quench of 2 cells with the learned potential PET-MAD, 64 runs (164 atoms): 2,437 to 4,564 s each on 4 vCPUs (AMD EPYC, Intel Xeon).", "r²SCAN relaxation, 128 runs (164 atoms): 139 to 1,220 s each on 16 vCPUs (AMD EPYC, Intel Xeon).", "HSE06 single point, 4 runs (164 atoms): 522 to 1,167 s each on 16 vCPUs (AMD EPYC, Intel Xeon)."]}